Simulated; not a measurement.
{"formula": "VMoB2", "space_group": "Amm2", "property": "relaxed structure and formation energy", "method": {"name": "r²SCAN", "program": "dft", "known_error": "On alloys and other crystals with few anions or none in our tests, it missed measured formation enthalpies by 0.05 eV per atom and volumes by 1.5% on average. Its competing phases and elements may have used one too. Put on one zero, their energies agreed within 0.13 meV per atom in nine of ten, but about one magnetic run in fifty ended in another state."}, "notes": ["A learned potential took the relaxation's first steps, and DFT finished it. No distortion of lower symmetry was looked for, except any that an order of spins or orbitals brings, so the crystal may be unstable against one.", "The hull is built from a list of measured and predicted phases of these elements, in the same method. Most of those were relaxed by a learned potential and then loosely by DFT, which in a few left the potential's cell as it was.", "In our tests the cohesive energies of 22 transition metals missed by 0.4 eV per atom on average, and a compound carries its elements' errors in proportion.", "The states at the Fermi level are averaged over about 0.1 eV.", "A label such as B1 counts that element's sites, in the structure's order.", "The formation energy is relative to bcc V, bcc Mo and α-rhombohedral B.", "Our list of phases has no other structure of this formula, so none was compared."], "structure": {"cell": {"a": 3.023, "b": 3.099, "c": 8.242}, "sites": [["V", "2a", 0, 0, 0], ["Mo", "2b", 0.5, 0, 0.2919], ["B", "2a", 0, 0, 0.7013], ["B", "2b", 0.5, 0, 0.5792]], "relaxed_in": "r²SCAN", "before_relaxation": {"source": "a calculated one, made by putting other elements into a structure from the Materials Project or the Crystallography Open Database and relaxing it with the learned potential PET-OMat", "space_group": "Amm2", "cell": {"a": 3.032, "b": 3.105, "c": 8.276}, "sites": [["V", "2a", 0, 0, 0], ["Mo", "2b", 0.5, 0, 0.2921], ["B", "2a", 0, 0, 0.7013], ["B", "2b", 0.5, 0, 0.5803]]}}, "values": {"formation_energy_eV_per_atom": -0.737, "energy_above_hull_meV_per_atom": 0, "cohesive_energy_eV_per_atom": 6.41, "band_gap_eV": 0.0, "states_at_fermi_level_per_eV_per_atom": 0.44, "unenhanced_sommerfeld_coefficient_mJ_per_K2_per_mol_of_atoms": 1.04, "density_g_per_cm3": 7.25, "volume_Å3_per_atom": 9.65, "magnetic_order": "none", "dimensions_of_bonding": 3, "is_polar": true, "nearest_neighbours_Å": {"B–B": 1.82, "V–B": 2.26, "Mo–B": 2.29}, "neighbours": {"V": "7 B (4 at 2.26, 2 at 2.27 and 1 at 2.46 Å), 6 Mo (4 at 2.76 and 2 at 2.84 Å) and 4 V (2 at 3.02 and 2 at 3.10 Å)", "Mo": "7 B (4 at 2.29, 2 at 2.34 and 1 at 2.37 Å), 6 V (4 at 2.76 and 2 at 2.84 Å) and 4 Mo (2 at 3.02 and 2 at 3.10 Å)", "B1": "2 B at 1.82 Å (113° apart), 3 V (2 at 2.27 and 1 at 2.46 Å) and 4 Mo at 2.29 Å", "B2": "2 B at 1.82 Å (113° apart), 4 V at 2.26 Å and 3 Mo (2 at 2.34 and 1 at 2.37 Å)"}, "lowest_mixture_of_other_formulas": [{"formula": "V3MoB4", "space_group": "Pmm2", "share_of_atoms": 0.667, "formation_energy_eV_per_atom": -0.828, "structure_is_by_analogy": true}, {"formula": "MoB", "space_group": "I4_1/amd", "share_of_atoms": 0.333, "formation_energy_eV_per_atom": -0.525, "structure_is_from": "the Materials Project"}], "energy_above_that_mixture_meV_per_atom": -10}, "notes_on_the_results": {"notes": ["The relaxed crystal is itself among the listed phases, one built by analogy with a form of TaMoB₂.", "No lower state came from starting with parallel or opposed spins."]}, "run_times": {"relaxation_and_ground_state": ["r²SCAN single point, 11 runs: from 4 s (4 atoms, 864 k-points, light settings) to 31 s (8 atoms, 480 k-points, spin-polarised, light settings) on 4 vCPUs, summing to 2.2 min.", "r²SCAN relaxation, 2 runs (4 atoms, 6 steps): 6 s (972 k-points) and 26 s (5,400 k-points) on 4 vCPUs (AMD EPYC 9R45).", "r²SCAN single point with band energies (4 atoms, 1,200 k-points, bands at 830 k-points): 15 s on 4 vCPUs (Intel Xeon Platinum 8375C).", "Together these used 12 vCPU-minutes."]}}